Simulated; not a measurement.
{"material": "amorphous Al₀.₇Sm₀.₃O₁.₅ on SiGe", "family": "amorphous insulators on silicon, germanium and other cubic channels", "design": {"channel": "SiGe", "host": "Al", "guest": "Sm", "share": 0.3, "nitrogen": 0}, "what": "one periodic stack of amorphous Al₀.₇Sm₀.₃O₁.₅ and SiGe(001), with two interfaces", "formula": "Al35Sm15Ge44O91Si44", "method": "A stack is periodic, with two abrupt interfaces on SiGe(001), and has no native oxide, interlayer, hydrogen or fixed charge. The insulator has just enough extra anions to take the electrons of the faces' cut bonds. The channel is an unstrained, ordered cell of eight atoms, and not a random alloy. The insulator was melted and quenched between the faces by the learned potential PET-MAD, with every mass set to 25 u, under restraints that keep the channel whole, its back bonds free of anions, the anions apart and the film unpolarised. Then r²SCAN relaxed it for up to about eight steps at one k-point, with the channel's inner planes held, and lined up the two sides by the potentials at their atoms. The insulator's edges are medians over 6 cells of the glass alone, which PET-MAD quenched and r²SCAN relaxed. They are from PBE0 with 1/ε∞ of exact exchange, in one snapshot of PET-MAD's zero-point and 300 K vibrations. The channel's edges are HSE06's at r²SCAN's lattice, with the valence edge raised as spin–orbit coupling raises r²SCAN's. The code is our DFT code, but for the channel's lattice and spin–orbit shift and the glass's ε∞, which are VASP's.", "check_against_measurements": {"summary": "This method failed its check, against internal photoemission from one group on 12 channels and photoemission from seven groups on silicon. Between channels, a change in the insulator's conduction edge over the channel's valence edge was 0.68 eV off (root mean square), where 0.5 was allowed and predicting no change gives 0.70. A change of insulator was 0.69 eV off for electrons, against 0.64, and 0.87 for holes, against 0.92. Without silica, both were about twice as far off as predicting no change. Against internal photoemission, the conduction edges of insulators other than silica lay 0.5 eV too low on silicon, on average, and 0.5 eV too high on germanium. Barriers for holes were 0.7 eV too high on average, and Al₂O₃'s and HfO₂'s on silicon 0.9 to 2.3 eV too high. Nine of the alloy channels weren't compared, SiGe among them. The channel's gap, which the barrier for electrons subtracts, is unchecked, as are the density, the permittivity and the bonds.", "properties": {}}, "known_limit": "Where our DFT code holds a lanthanide's 4f shell in the core, it uses pslibrary's PAW files with an added f projector. That projector was set by agreement with VASP, so a repeat in VASP isn't wholly independent.", "caveats": ["The potential feels no long-range field, and it sets where the ions near the interface end up, and so the interface's dipole. Melting eight pairs again in r²SCAN moved their mean barriers by up to 0.7 eV, and the standard errors leave that out.", "A stack has a gap if r²SCAN gives it over 0.3 eV at its one k-point. The others are averaged in, and the mean is unsound if they are the majority.", "The learned potential treated Sm as Y. DFT has Sm with its 4f shell in the core, so the edges leave out any 4f levels.", "By our own rule, a cell is partly crystallised if its cations' strongest Bragg peak is over half a perfect crystal's. Glassy ones have 0.15 to 0.4 of it, and some lie between.", "The hybrid's gaps of these glasses can miss those of real films by about 2 eV either way. Silica's is 9.9 eV against a measured 8.9 (Afanas'ev and Stesmans, 2000)."], "this_stack": {"electron_barrier_ev": 2.286, "hole_barrier_ev": 3.417, "r2scan_gap_at_one_k_point_ev": 1.101}, "mean_of_all_stacks": {"electron_barrier_ev": 2.265, "hole_barrier_ev": 3.437, "percent_with_a_gap": 90.0}, "partly_crystallised": false, "strongest_bragg_peak_of_the_cations": 0.232, "mean_atom_of_the_channel_faces": {"bonds_to_insulator_anions": 2.0, "bonds_to_insulator_cations": 0.0, "bonds_along_the_face": 0.0, "share_with_under_four_bonds": 0.0}, "largest_force_left_ev_angstrom": 0.097, "quench_ps": 13.8, "structure_from_learned_potential": {"lattice_angstrom": [[11.106, 0.0, 0.0], [0.0, 11.106, 0.0], [0.0, 0.0, 30.339]], "sites_fractional": [["Si", 0.0343, 0.0247, 0.4546], ["Ge", 0.2394, 0.2468, 0.4683], ["Si", 0.045, 0.5327, 0.4658], ["Ge", 0.2563, 0.7418, 0.4508], ["Si", 0.5335, 0.0503, 0.462], ["Ge", 0.7591, 0.2438, 0.4534], ["Si", 0.5195, 0.5075, 0.4496], ["Ge", 0.7108, 0.7366, 0.4617], ["Si", 0.1242, 0.3821, 0.4171], ["Ge", 0.3854, 0.1436, 0.4165], ["Si", 0.1324, 0.8819, 0.4105], ["Ge", 0.385, 0.62, 0.4054], ["Si", 0.6363, 0.3768, 0.4085], ["Ge", 0.8922, 0.1242, 0.409], ["Si", 0.6115, 0.886, 0.4149], ["Ge", 0.8856, 0.6294, 0.4211], ["Si", 0.0099, 0.2573, 0.3667], ["Ge", 0.2581, 0.0099, 0.3676], ["Si", 0.0033, 0.754, 0.3686], ["Ge", 0.2463, 0.4965, 0.3659], ["Si", 0.507, 0.2561, 0.3658], ["Ge", 0.749, 0.9999, 0.3677], ["Si", 0.5056, 0.7557, 0.3653], ["Ge", 0.7596, 0.5099, 0.3675], ["Si", 0.1223, 0.125, 0.3203], ["Ge", 0.3778, 0.375, 0.3203], ["Si", 0.1223, 0.625, 0.3203], ["Ge", 0.3778, 0.875, 0.3203], ["Si", 0.6223, 0.125, 0.3203], ["Ge", 0.8778, 0.375, 0.3203], ["Si", 0.6223, 0.625, 0.3203], ["Ge", 0.8778, 0.875, 0.3203], ["Si", 0.0027, 0.0, 0.2746], ["Ge", 0.2472, 0.25, 0.2746], ["Si", 0.0027, 0.5, 0.2746], ["Ge", 0.2472, 0.75, 0.2746], ["Si", 0.5027, 0.0, 0.2746], ["Ge", 0.7472, 0.25, 0.2746], ["Si", 0.5027, 0.5, 0.2746], ["Ge", 0.7472, 0.75, 0.2746], ["Si", 0.1223, 0.375, 0.2288], ["Ge", 0.3778, 0.125, 0.2288], ["Si", 0.1223, 0.875, 0.2288], ["Ge", 0.3778, 0.625, 0.2288], ["Si", 0.6223, 0.375, 0.2288], ["Ge", 0.8778, 0.125, 0.2288], ["Si", 0.6223, 0.875, 0.2288], ["Ge", 0.8778, 0.625, 0.2288], ["Si", 0.0027, 0.25, 0.183], ["Ge", 0.2472, 0.0, 0.183], ["Si", 0.0027, 0.75, 0.183], ["Ge", 0.2472, 0.5, 0.183], ["Si", 0.5027, 0.25, 0.183], ["Ge", 0.7472, 0.0, 0.183], ["Si", 0.5027, 0.75, 0.183], ["Ge", 0.7472, 0.5, 0.183], ["Si", 0.1223, 0.125, 0.1373], ["Ge", 0.3778, 0.375, 0.1373], ["Si", 0.1223, 0.625, 0.1373], ["Ge", 0.3778, 0.875, 0.1373], ["Si", 0.6223, 0.125, 0.1373], ["Ge", 0.8778, 0.375, 0.1373], ["Si", 0.6223, 0.625, 0.1373], ["Ge", 0.8778, 0.875, 0.1373], ["Si", 0.9989, 0.0093, 0.0931], ["Ge", 0.2515, 0.2467, 0.0901], ["Si", 0.007, 0.4986, 0.0902], ["Ge", 0.248, 0.7503, 0.0903], ["Si", 0.5051, 0.0001, 0.0888], ["Ge", 0.7482, 0.2488, 0.0906], ["Si", 0.498, 0.5046, 0.0936], ["Ge", 0.7499, 0.7482, 0.0931], ["Si", 0.1347, 0.3797, 0.044], ["Ge", 0.3872, 0.1306, 0.041], ["Si", 0.1219, 0.8884, 0.0504], ["Ge", 0.3803, 0.6248, 0.0449], ["Si", 0.6185, 0.3812, 0.0506], ["Ge", 0.887, 0.1353, 0.0431], ["Si", 0.6308, 0.87, 0.0455], ["Ge", 0.8858, 0.6331, 0.0475], ["Si", 0.0328, 0.2453, 0.9984], ["Ge", 0.2299, 0.0201, 0.9995], ["Si", 0.9939, 0.779, 0.0061], ["Ge", 0.2757, 0.4864, 0.9936], ["Si", 0.4935, 0.2842, 0.9997], ["Ge", 0.785, 0.9747, 0.0014], ["Si", 0.5246, 0.7286, 0.0021], ["Ge", 0.735, 0.5188, 0.0071], ["O", 0.5787, 0.2327, 0.961], ["O", 0.767, 0.4479, 0.8752], ["Al", 0.9153, 0.8949, 0.6162], ["O", 0.7998, 0.5597, 0.8026], ["O", 0.4938, 0.5309, 0.8512], ["O", 0.0378, 0.5459, 0.7797], ["O", 0.8283, 0.1488, 0.7928], ["O", 0.8139, 0.1864, 0.705], ["Al", 0.5861, 0.1753, 0.8363], ["O", 0.0691, 0.6116, 0.5968], ["O", 0.4994, 0.3006, 0.5684], ["Al", 0.7066, 0.5574, 0.7441], ["O", 0.537, 0.1063, 0.7032], ["Al", 0.1922, 0.9481, 0.608], ["O", 0.6487, 0.3371, 0.6499], ["Al", 0.5502, 0.4368, 0.6802], ["Al", 0.9227, 0.1712, 0.7486], ["O", 0.4907, 0.0197, 0.9168], ["Al", 0.8257, 0.0536, 0.8933], ["O", 0.8007, 0.9268, 0.739], ["O", 0.3194, 0.2293, 0.6331], ["O", 0.2023, 0.6719, 0.8411], ["O", 0.6898, 0.1453, 0.8809], ["Al", 0.0062, 0.0949, 0.6717], ["O", 0.9153, 0.3965, 0.589], ["O", 0.6137, 0.6203, 0.9808], ["Al", 0.0447, 0.2266, 0.9009], ["Sm", 0.1265, 0.2598, 0.602], ["Sm", 0.3387, 0.101, 0.6914], ["O", 0.6377, 0.8243, 0.6889], ["Al", 0.75, 0.9927, 0.7965], ["O", 0.252, 0.9605, 0.9434], ["Sm", 0.394, 0.1209, 0.574], ["Al", 0.0946, 0.6095, 0.7253], ["O", 0.2826, 0.2877, 0.5256], ["O", 0.8056, 0.6935, 0.7366], ["O", 0.6655, 0.8525, 0.7995], ["Sm", 0.4493, 0.4008, 0.8033], ["O", 0.775, 0.8819, 0.5912], ["Al", 0.2892, 0.1305, 0.8417], ["Al", 0.9621, 0.5366, 0.5637], ["O", 0.2584, 0.9503, 0.7315], ["O", 0.2643, 0.8031, 0.5985], ["O", 0.4843, 0.0399, 0.5121], ["O", 0.1845, 0.1642, 0.8857], ["O", 0.7758, 0.4468, 0.9574], ["O", 0.4279, 0.2088, 0.8397], ["O", 0.1438, 0.6383, 0.4712], ["O", 0.6126, 0.0775, 0.7935], ["Al", 0.2965, 0.3613, 0.6659], ["O", 0.7713, 0.4111, 0.7373], ["O", 0.0682, 0.9321, 0.8043], ["O", 0.7457, 0.0275, 0.9461], ["O", 0.0176, 0.749, 0.7439], ["O", 0.9439, 0.5691, 0.9002], ["O", 0.1259, 0.1388, 0.9824], ["O", 0.3788, 0.7932, 0.7926], ["Al", 0.4007, 0.8969, 0.9243], ["O", 0.1326, 0.1208, 0.4776], ["O", 0.0291, 0.0669, 0.7291], ["O", 0.3554, 0.9894, 0.6328], ["O", 0.6428, 0.5665, 0.6853], ["Al", 0.9208, 0.6565, 0.7818], ["Sm", 0.3265, 0.7645, 0.7251], ["O", 0.9928, 0.1775, 0.5563], ["O", 0.3835, 0.5448, 0.559], ["O", 0.8843, 0.0105, 0.6528], ["O", 0.9933, 0.3083, 0.9507], ["Al", 0.1442, 0.0104, 0.7652], ["O", 0.5945, 0.617, 0.476], ["O", 0.3467, 0.7869, 0.4942], ["O", 0.9186, 0.7271, 0.834], ["O", 0.6868, 0.6731, 0.8821], ["Sm", 0.8645, 0.3753, 0.6703], ["Al", 0.2875, 0.8142, 0.8386], ["Al", 0.975, 0.8718, 0.8433], ["Sm", 0.5418, 0.7248, 0.8319], ["O", 0.9749, 0.9712, 0.499], ["O", 0.4331, 0.7352, 0.6575], ["Al", 0.5919, 0.6961, 0.6563], ["Sm", 0.8399, 0.3613, 0.8121], ["O", 0.5198, 0.3847, 0.7344], ["Sm", 0.6468, 0.2323, 0.7429], ["O", 0.3938, 0.7917, 0.8816], ["O", 0.2072, 0.0608, 0.5643], ["O", 0.4082, 0.4709, 0.6595], ["O", 0.0183, 0.4803, 0.5137], ["Al", 0.0582, 0.039, 0.5421], ["O", 0.2426, 0.6021, 0.7502], ["O", 0.9325, 0.7807, 0.6573], ["O", 0.2272, 0.5246, 0.9417], ["O", 0.4017, 0.3836, 0.9788], ["O", 0.1415, 0.0465, 0.6503], ["O", 0.9836, 0.5411, 0.6874], ["O", 0.9796, 0.0821, 0.9045], ["Al", 0.1465, 0.999, 0.8976], ["O", 0.2399, 0.4038, 0.8033], ["O", 0.187, 0.4265, 0.6324], ["O", 0.2133, 0.1476, 0.7893], ["Al", 0.8714, 0.279, 0.5509], ["Sm", 0.6084, 0.5144, 0.9093], ["O", 0.6227, 0.6764, 0.6001], ["Al", 0.6091, 0.1056, 0.9302], ["O", 0.1669, 0.6828, 0.6771], ["Al", 0.4072, 0.85, 0.6171], ["O", 0.0067, 0.2472, 0.6581], ["O", 0.8291, 0.316, 0.497], ["Al", 0.8996, 0.8165, 0.7143], ["O", 0.8526, 0.642, 0.5574], ["Al", 0.0278, 0.6532, 0.6489], ["Al", 0.4048, 0.3978, 0.5379], ["O", 0.0866, 0.7137, 0.9752], ["Al", 0.1866, 0.5558, 0.8019], ["O", 0.2655, 0.9735, 0.854], ["Al", 0.8894, 0.4226, 0.9145], ["O", 0.0399, 0.9222, 0.5842], ["O", 0.6322, 0.3135, 0.8126], ["O", 0.5815, 0.096, 0.6097], ["O", 0.4517, 0.8077, 0.9677], ["O", 0.587, 0.6563, 0.7622], ["Al", 0.6749, 0.7933, 0.7465], ["O", 0.838, 0.9583, 0.8478], ["O", 0.4512, 0.423, 0.484], ["Sm", 0.1149, 0.6585, 0.9092], ["O", 0.681, 0.7977, 0.517], ["Sm", 0.6857, 0.0176, 0.6702], ["Sm", 0.4809, 0.7104, 0.5341], ["Sm", 0.6634, 0.0072, 0.55], ["Al", 0.8217, 0.612, 0.8612], ["O", 0.9613, 0.3281, 0.8709], ["O", 0.5082, 0.8758, 0.5751], ["Al", 0.6211, 0.253, 0.6014], ["O", 0.8931, 0.8663, 0.983], ["O", 0.6646, 0.1166, 0.475], ["O", 0.7457, 0.2026, 0.5711], ["O", 0.2566, 0.2907, 0.7166], ["Sm", 0.2729, 0.5994, 0.6168], ["Al", 0.1714, 0.2944, 0.7667], ["O", 0.0718, 0.8591, 0.8899], ["O", 0.0117, 0.2949, 0.7648], ["Al", 0.7401, 0.7366, 0.5688]]}, "structure_after_r2scan": {"lattice_angstrom": [[11.106, 0.0, 0.0], [0.0, 11.106, 0.0], [0.0, 0.0, 30.339]], "sites_fractional": [["Si", 0.0316, 0.0161, 0.4513], ["Ge", 0.2316, 0.2387, 0.4629], ["Si", 0.04, 0.5258, 0.464], ["Ge", 0.2467, 0.7374, 0.449], ["Si", 0.527, 0.0387, 0.4581], ["Ge", 0.7491, 0.2365, 0.4509], ["Si", 0.5147, 0.4962, 0.4469], ["Ge", 0.7046, 0.7261, 0.4597], ["Si", 0.1197, 0.378, 0.4153], ["Ge", 0.3816, 0.1382, 0.4144], ["Si", 0.1292, 0.8756, 0.4077], ["Ge", 0.3793, 0.6155, 0.4054], ["Si", 0.6331, 0.3705, 0.4059], ["Ge", 0.8874, 0.12, 0.4084], ["Si", 0.6098, 0.8769, 0.4135], ["Ge", 0.8806, 0.6247, 0.4213], ["Si", 0.0053, 0.2533, 0.3658], ["Ge", 0.2551, 0.0062, 0.3661], ["Si", 0.9984, 0.7491, 0.3676], ["Ge", 0.2427, 0.4929, 0.3647], ["Si", 0.5026, 0.2522, 0.3643], ["Ge", 0.7458, 0.9958, 0.3667], ["Si", 0.5008, 0.7503, 0.3645], ["Ge", 0.7573, 0.5068, 0.3667], ["Si", 0.1223, 0.125, 0.3203], ["Ge", 0.3778, 0.375, 0.3203], ["Si", 0.1223, 0.625, 0.3203], ["Ge", 0.3778, 0.875, 0.3203], ["Si", 0.6223, 0.125, 0.3203], ["Ge", 0.8778, 0.375, 0.3203], ["Si", 0.6223, 0.625, 0.3203], ["Ge", 0.8778, 0.875, 0.3203], ["Si", 0.0027, 0.0, 0.2746], ["Ge", 0.2472, 0.25, 0.2746], ["Si", 0.0027, 0.5, 0.2746], ["Ge", 0.2472, 0.75, 0.2746], ["Si", 0.5027, 0.0, 0.2746], ["Ge", 0.7472, 0.25, 0.2746], ["Si", 0.5027, 0.5, 0.2746], ["Ge", 0.7472, 0.75, 0.2746], ["Si", 0.1223, 0.375, 0.2288], ["Ge", 0.3778, 0.125, 0.2288], ["Si", 0.1223, 0.875, 0.2288], ["Ge", 0.3778, 0.625, 0.2288], ["Si", 0.6223, 0.375, 0.2288], ["Ge", 0.8778, 0.125, 0.2288], ["Si", 0.6223, 0.875, 0.2288], ["Ge", 0.8778, 0.625, 0.2288], ["Si", 0.0027, 0.25, 0.183], ["Ge", 0.2472, 0.0, 0.183], ["Si", 0.0027, 0.75, 0.183], ["Ge", 0.2472, 0.5, 0.183], ["Si", 0.5027, 0.25, 0.183], ["Ge", 0.7472, 0.0, 0.183], ["Si", 0.5027, 0.75, 0.183], ["Ge", 0.7472, 0.5, 0.183], ["Si", 0.1223, 0.125, 0.1373], ["Ge", 0.3778, 0.375, 0.1373], ["Si", 0.1223, 0.625, 0.1373], ["Ge", 0.3778, 0.875, 0.1373], ["Si", 0.6223, 0.125, 0.1373], ["Ge", 0.8778, 0.375, 0.1373], ["Si", 0.6223, 0.625, 0.1373], ["Ge", 0.8778, 0.875, 0.1373], ["Si", 0.9968, 0.0097, 0.0932], ["Ge", 0.249, 0.2458, 0.0908], ["Si", 0.005, 0.4985, 0.0907], ["Ge", 0.2465, 0.7503, 0.0912], ["Si", 0.503, 0.9996, 0.0893], ["Ge", 0.7476, 0.2483, 0.0914], ["Si", 0.4961, 0.5037, 0.0938], ["Ge", 0.7487, 0.7476, 0.0937], ["Si", 0.1295, 0.3751, 0.0444], ["Ge", 0.3792, 0.1249, 0.0411], ["Si", 0.116, 0.8834, 0.0513], ["Ge", 0.3749, 0.6231, 0.0454], ["Si", 0.6141, 0.3751, 0.0515], ["Ge", 0.8787, 0.1311, 0.0424], ["Si", 0.6257, 0.8665, 0.0464], ["Ge", 0.8798, 0.628, 0.0474], ["Si", 0.0256, 0.239, 0.9995], ["Ge", 0.2189, 0.014, 0.0002], ["Si", 0.9873, 0.7746, 0.0072], ["Ge", 0.274, 0.4778, 0.9957], ["Si", 0.489, 0.2762, 0.0012], ["Ge", 0.7777, 0.9668, 0.0024], ["Si", 0.5199, 0.7258, 0.0032], ["Ge", 0.7274, 0.5123, 0.0084], ["O", 0.5644, 0.2159, 0.9614], ["O", 0.7403, 0.4272, 0.8775], ["Al", 0.8974, 0.8699, 0.6166], ["O", 0.7653, 0.5436, 0.8046], ["O", 0.4679, 0.5097, 0.8526], ["O", 0.0042, 0.5219, 0.78], ["O", 0.8011, 0.1204, 0.7913], ["O", 0.7904, 0.1623, 0.7039], ["Al", 0.557, 0.1497, 0.8381], ["O", 0.0427, 0.5977, 0.5956], ["O", 0.4791, 0.2862, 0.5671], ["Al", 0.6748, 0.537, 0.7429], ["O", 0.5088, 0.0762, 0.7027], ["Al", 0.1728, 0.9242, 0.6056], ["O", 0.6225, 0.3141, 0.6506], ["Al", 0.5239, 0.415, 0.6795], ["Al", 0.8968, 0.1422, 0.7475], ["O", 0.4699, 0.0026, 0.9143], ["Al", 0.8034, 0.0354, 0.8946], ["O", 0.7758, 0.9034, 0.7374], ["O", 0.2881, 0.2112, 0.6317], ["O", 0.1729, 0.6501, 0.8394], ["O", 0.6677, 0.1254, 0.8816], ["Al", 0.991, 0.0676, 0.6703], ["O", 0.9078, 0.3753, 0.5847], ["O", 0.6079, 0.6153, 0.9834], ["Al", 0.022, 0.2075, 0.9028], ["Sm", 0.1006, 0.2507, 0.5955], ["Sm", 0.3073, 0.0765, 0.6917], ["O", 0.6146, 0.7986, 0.6874], ["Al", 0.7257, 0.9693, 0.7978], ["O", 0.2334, 0.9487, 0.9447], ["Sm", 0.3726, 0.1013, 0.5697], ["Al", 0.068, 0.5892, 0.726], ["O", 0.2711, 0.2744, 0.5204], ["O", 0.7783, 0.6695, 0.7364], ["O", 0.6495, 0.8265, 0.7992], ["Sm", 0.4163, 0.3799, 0.8034], ["O", 0.7593, 0.8562, 0.5906], ["Al", 0.26, 0.1084, 0.841], ["Al", 0.9457, 0.5186, 0.5602], ["O", 0.2321, 0.9206, 0.7331], ["O", 0.2494, 0.7848, 0.5935], ["O", 0.4754, 0.0222, 0.5076], ["O", 0.1585, 0.1447, 0.8852], ["O", 0.7617, 0.4308, 0.9602], ["O", 0.3987, 0.1846, 0.8397], ["O", 0.1379, 0.6318, 0.4701], ["O", 0.5852, 0.049, 0.7965], ["Al", 0.2659, 0.3408, 0.6658], ["O", 0.7441, 0.3931, 0.7375], ["O", 0.0398, 0.909, 0.8048], ["O", 0.7251, 0.0094, 0.9474], ["O", 0.9901, 0.7255, 0.7454], ["O", 0.9207, 0.5478, 0.9005], ["O", 0.1187, 0.134, 0.9825], ["O", 0.3516, 0.7738, 0.7956], ["Al", 0.3781, 0.8811, 0.925], ["O", 0.1276, 0.1149, 0.4717], ["O", 0.006, 0.0416, 0.7281], ["O", 0.3349, 0.9698, 0.6295], ["O", 0.6169, 0.5443, 0.6836], ["Al", 0.8898, 0.6349, 0.7829], ["Sm", 0.3131, 0.7361, 0.726], ["O", 0.9596, 0.149, 0.5521], ["O", 0.3638, 0.5261, 0.555], ["O", 0.8668, 0.9913, 0.6499], ["O", 0.9806, 0.2972, 0.9519], ["Al", 0.1176, 0.9834, 0.7654], ["O", 0.5905, 0.6061, 0.4723], ["O", 0.3297, 0.7919, 0.4929], ["O", 0.8913, 0.7061, 0.8353], ["O", 0.6619, 0.6525, 0.8866], ["Sm", 0.844, 0.3517, 0.6708], ["Al", 0.2561, 0.7936, 0.8401], ["Al", 0.9502, 0.8496, 0.8448], ["Sm", 0.5175, 0.7058, 0.8343], ["O", 0.9723, 0.9526, 0.494], ["O", 0.414, 0.7125, 0.6528], ["Al", 0.5718, 0.6733, 0.6535], ["Sm", 0.8123, 0.3399, 0.8122], ["O", 0.4953, 0.3679, 0.734], ["Sm", 0.6183, 0.2053, 0.7429], ["O", 0.3553, 0.7691, 0.8853], ["O", 0.1777, 0.0424, 0.5633], ["O", 0.3821, 0.4467, 0.6587], ["O", 0.015, 0.4685, 0.5114], ["Al", 0.0305, 0.0119, 0.5425], ["O", 0.2142, 0.5735, 0.7513], ["O", 0.909, 0.7571, 0.6579], ["O", 0.2246, 0.5088, 0.9433], ["O", 0.4063, 0.383, 0.9792], ["O", 0.1211, 0.0025, 0.6518], ["O", 0.9599, 0.5215, 0.6875], ["O", 0.956, 0.0638, 0.908], ["Al", 0.1237, 0.9809, 0.8989], ["O", 0.2011, 0.3774, 0.8053], ["O", 0.1569, 0.4119, 0.6339], ["O", 0.1854, 0.1233, 0.7882], ["Al", 0.8487, 0.2616, 0.5487], ["Sm", 0.5772, 0.4887, 0.9141], ["O", 0.6078, 0.6543, 0.5979], ["Al", 0.5882, 0.0861, 0.931], ["O", 0.143, 0.663, 0.6778], ["Al", 0.39, 0.8319, 0.6145], ["O", 0.9915, 0.2184, 0.6554], ["O", 0.8091, 0.3093, 0.4962], ["Al", 0.8747, 0.7909, 0.7146], ["O", 0.8285, 0.6135, 0.5513], ["Al", 0.0066, 0.6308, 0.6489], ["Al", 0.3921, 0.3819, 0.5341], ["O", 0.0792, 0.7066, 0.9767], ["Al", 0.1521, 0.5301, 0.8024], ["O", 0.2387, 0.9535, 0.8544], ["Al", 0.866, 0.4029, 0.9153], ["O", 0.0186, 0.8927, 0.5823], ["O", 0.6023, 0.288, 0.8141], ["O", 0.5597, 0.0805, 0.6075], ["O", 0.4459, 0.7996, 0.9675], ["O", 0.5549, 0.6396, 0.7596], ["Al", 0.6505, 0.7727, 0.7453], ["O", 0.8149, 0.9385, 0.8497], ["O", 0.4499, 0.4113, 0.4821], ["Sm", 0.0985, 0.6359, 0.9105], ["O", 0.6723, 0.7838, 0.5149], ["Sm", 0.6643, 0.9937, 0.6675], ["Sm", 0.4633, 0.6958, 0.5303], ["Sm", 0.6535, 0.9935, 0.5477], ["Al", 0.794, 0.592, 0.8635], ["O", 0.9343, 0.3047, 0.8727], ["O", 0.495, 0.8607, 0.5739], ["Al", 0.5972, 0.2371, 0.6009], ["O", 0.8872, 0.8612, 0.9834], ["O", 0.6554, 0.1087, 0.4716], ["O", 0.7238, 0.1931, 0.5712], ["O", 0.2288, 0.2729, 0.7171], ["Sm", 0.2546, 0.581, 0.6148], ["Al", 0.1409, 0.2703, 0.7664], ["O", 0.0496, 0.8412, 0.8906], ["O", 0.9824, 0.2691, 0.7621], ["Al", 0.7245, 0.7141, 0.5664]]}, "definitions": "The barrier for holes is the channel's valence edge less the insulator's, and that for electrons is the insulator's conduction edge less the channel's. By our own rule, the glass's valence edge passes over one filled level for every 20 anions, which in oxides usually puts it 0.2 to 0.7 eV under the highest, and with nitrogen can put it further. Its conduction edge passes over up to as many empty levels that are spread over fewer than ten atoms.", "run_times": ["r²SCAN and HSE06 on the channel's crystal in our DFT code (8 atoms): 40 s on 16 vCPUs (AMD EPYC).", "melt, quench and vibrations of the glass with PET-MAD, 6 runs (115 atoms): 1,391 to 3,081 s each on 4 vCPUs (AMD EPYC, Intel Xeon).", "r²SCAN relaxation of the glass in our DFT code, 6 runs (115 atoms): 122 to 533 s each on 16 vCPUs (AMD EPYC, Intel Xeon).", "levels of the glass in our DFT code, once with HSE06 and twice with dielectric-dependent PBE0, 6 runs (115 atoms): 347 to 653 s each on 16 vCPUs (Intel Xeon).", "melt and quench of the insulator on the channel with PET-MAD, 10 runs (229 atoms): 768 to 1,662 s each on 16 vCPUs (AMD EPYC, Intel Xeon).", "r²SCAN relaxation of the stack in our DFT code, 10 runs (229 atoms): 138 to 386 s each on 16 vCPUs (AMD EPYC, Intel Xeon)."]}